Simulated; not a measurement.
{"material": "amorphous SiO₂/largely crystalline HfO₂ with an oxide layer of 75% Sr and 25% Te", "family": "dipole layers between amorphous silica and largely crystalline hafnia", "design": {"dopant": "Te", "codopant": "Sr", "share": 75}, "added_cations_1e14_per_cm2": {"Sr": 5.44, "Te": 1.81}, "method": "Learned potentials made this structure. NEP89 quenched the two films, and PET-MAD relaxed them, and then, with every mass set to 25 u, melted the middle of the stack at 5000 K, held it at 3200 K for 4.5 ps, cooled it to 1400 K in 9 ps and then to 100 K, and relaxed it. r²SCAN at 500 eV (PAW, Γ point, dipole correction) then relaxed it for up to 12 steps, towards 0.12 eV/Å. Atoms tagged 0 stayed where the potentials put them, and those tagged 2 moved as one body. The undoped stacks' and crystalline oxides' values were calculated beforehand in the DFT code, with the same PAW files. A threshold shift is the vacuum step of a blank, which is the same stack with a layer of HfO₂, less this stack's.", "check_against_measurements": "This method missed its check: for six elements, differences between mean shifts were 0.32 V off, where 0.25 was allowed and predicting no change gives 0.44. That supports a large change's direction, and not its size. The other quantities are unchecked. Measured with Sr alone, in other stacks: the most negative of five caps of unknown dose (Kirsch et al., Applied Physics Letters, 2008), whose shifts were 0.25 to 0.6 V in size (Sivasubramani et al., VLSI Symposium 2007). No measured shift was compared for Te.", "limits": "There is no silicon channel, gate metal or fixed charge, and the layer was put at the interface by hand. The potentials have no explicit long-range electrostatics. PET-MAD's energies favour large dipoles more than r²SCAN's do, so it probably exaggerates differences between layers. The slab's free faces can set its gap. The melt's height is fixed by an assumed volume for each oxide, which the added thickness mostly repeats.", "note": "This is one small glass. Its step scatters from glass to glass by 0.6 to 1.2 V, depending on the layer, so only the mean of many is a prediction. A state's shares are as the DFT code divides it among the atoms, and another division would give other shares.", "zero_of_the_shifts": "The blank only adds HfO₂ to HfO₂, which should shift nothing, yet its vacuum step lies 0.26 ± 0.05 V from that of the stack with no layer, for an unknown cause. So the zero of these shifts is unsure by about that much, and those from the blank were mostly more negative than the measured ones.", "threshold_shift_of_all_cells_V": {"mean": -1.175, "standard_error": 0.09, "cells": 128, "mean_from_the_stack_with_no_layer": -0.911}, "r2SCAN": {"vacuum_step_hafnia_less_silica_eV": 2.142, "slab_gap_eV": 2.634, "highest_filled_state_shares": {"Si": 0.0, "O": 0.96, "Hf": 0.04, "Sr": 0.0, "Te": 0.0}, "lowest_empty_state_shares": {"Si": 0.06, "O": 0.48, "Hf": 0.0, "Sr": 0.01, "Te": 0.46}, "threshold_shift_V": -2.539, "largest_force_left_eV_per_angstrom": 0.227, "dopants": {"Sr": {"effective_coordination_number": 5.6, "oxygen_bond_angstrom": 2.571, "share_of_its_oxygens_on_Si": 0.48, "share_of_its_oxygens_on_Hf": 0.66}, "Te": {"effective_coordination_number": 3.4, "oxygen_bond_angstrom": 1.918, "share_of_its_oxygens_on_Si": 0.57, "share_of_its_oxygens_on_Hf": 0.29}}, "Si_O_Si_bridges": 40, "oxygens_on_one_Si": 16, "O_O_bonds": 0}, "structure_from_the_learned_potentials": {"cell_angstrom": [10.5, 10.5, 30.0], "elements": "Si O O Si Si Si Si O O Si Si O Si O O O O O O Si O O Si O O O O Si O Si O Si O O O O O O Si O O O Si O Si O Si Si O Si O Si Si O O Si O O O O O O O Si O Si O O O O O O O O O O Hf O O O O O O Hf Hf O Hf Hf Hf Hf O Hf O O Hf Hf Hf O O O O O O Hf Hf O O O O O O O Hf O O Hf O O O O O Hf O Hf O O O O O O O Hf O Hf O Hf Hf O O O Hf O Hf Hf O O Sr Sr Sr O Sr O Sr O O Te O O Sr O Te O", "tags": "111001111100101010001101100110101000101010111000011100101001101101110101111211211211111112111211211121221121112122111221211122121221121121112211111111111111111111", "positions_angstrom": [[4.309, 1.048, 12.857], [2.543, 5.636, 9.843], [5.141, 10.44, 12.022], [3.596, 3.694, 6.416], [5.059, 10.08, 8.236], [9.036, 4.838, 11.459], [2.226, 7.71, 12.369], [2.715, 6.24, 12.944], [2.723, 0.974, 12.603], [3.9, 0.275, 15.737], [6.963, 6.134, 8.004], [6.933, 4.547, 8.294], [9.333, 10.17, 10.938], [4.485, 0.013, 5.026], [4.239, 4.759, 14.378], [4.47, 0.942, 7.54], [5.236, 4.984, 11.636], [0.477, 1.61, 7.683], [4.698, 9.013, 7.088], [1.615, 8.083, 6.875], [8.818, 3.773, 12.648], [10.417, 6.118, 9.098], [4.222, 6.594, 6.369], [0.184, 5.002, 11.336], [8.692, 3.943, 10.119], [10.227, 4.294, 7.026], [6.672, 10.283, 8.403], [4.879, 9.116, 11.172], [5.154, 5.975, 16.567], [5.058, 1.201, 6.023], [10.103, 10.179, 15.007], [3.952, 9.093, 5.625], [10.145, 0.037, 9.526], [4.401, 7.62, 5.088], [2.312, 8.982, 5.666], [0.42, 6.954, 6.803], [1.735, 8.659, 13.566], [8.428, 6.353, 7.301], [2.985, 4.174, 9.22], [5.656, 6.439, 7.112], [0.078, 10.198, 12.02], [4.059, 3.789, 7.964], [5.019, 3.416, 11.192], [3.572, 3.307, 10.443], [7.438, 3.354, 9.25], [4.502, 2.638, 5.572], [7.608, 0.792, 7.504], [0.862, 3.185, 7.5], [8.03, 2.126, 8.375], [7.547, 7.54, 10.741], [4.926, 2.504, 12.486], [0.994, 6.04, 10.312], [9.959, 5.845, 7.542], [2.048, 3.235, 6.4], [8.669, 8.682, 10.752], [10.395, 0.1, 7.937], [6.991, 7.069, 9.307], [1.39, 3.783, 8.927], [3.802, 5.15, 5.768], [4.538, 9.55, 9.652], [8.467, 0.939, 11.251], [8.996, 0.065, 7.075], [8.482, 2.276, 14.91], [5.578, 4.987, 15.386], [0.916, 9.347, 7.676], [9.524, 3.154, 14.044], [6.199, 2.962, 10.207], [3.587, 8.315, 11.691], [6.688, 1.162, 6.188], [1.166, 7.414, 11.153], [2.917, 7.122, 7.284], [8.184, 6.218, 11.502], [5.298, 7.077, 19.105], [1.166, 3.537, 20.207], [0.889, 8.411, 20.41], [6.704, 0.222, 24.974], [1.884, 10.029, 19.458], [2.7, 0.933, 18.34], [8.634, 5.999, 23.334], [0.491, 5.995, 20.016], [6.422, 2.06, 20.062], [9.898, 3.958, 22.593], [3.591, 5.212, 20.25], [6.811, 1.744, 16.016], [7.956, 3.427, 19.282], [8.953, 7.339, 21.044], [4.458, 1.606, 18.9], [7.086, 6.347, 20.034], [0.088, 2.331, 21.469], [5.231, 5.799, 23.844], [3.544, 7.664, 21.462], [5.566, 2.226, 22.036], [8.328, 9.621, 18.008], [3.544, 9.39, 23.802], [2.312, 6.828, 19.995], [10.209, 5.852, 21.944], [7.57, 7.577, 22.628], [3.623, 10.305, 20.854], [8.309, 7.919, 15.307], [6.402, 4.722, 18.97], [6.616, 4.8, 24.818], [4.027, 9.201, 15.942], [0.336, 7.5, 23.098], [5.464, 9.841, 23.784], [9.632, 8.214, 18.866], [6.643, 8.344, 20.92], [7.378, 2.665, 22.884], [6.248, 6.056, 22.031], [0.567, 9.53, 17.99], [8.003, 7.052, 18.408], [1.956, 2.462, 22.719], [8.457, 4.837, 20.552], [2.708, 0.534, 22.546], [6.029, 7.869, 23.954], [7.655, 1.728, 17.763], [4.842, 8.768, 20.193], [5.697, 10.212, 19.01], [6.349, 0.254, 22.166], [4.59, 4.086, 22.82], [1.326, 3.413, 17.06], [3.477, 6.53, 24.346], [2.852, 3.969, 21.696], [9.12, 1.906, 20.039], [1.156, 0.15, 13.671], [8.512, 9.256, 23.245], [9.856, 0.79, 22.689], [0.285, 2.159, 13.557], [8.868, 2.386, 24.923], [3.962, 2.446, 20.748], [1.804, 5.625, 22.311], [4.424, 1.276, 23.37], [0.678, 4.714, 18.36], [3.105, 8.453, 18.925], [8.146, 0.915, 23.804], [0.033, 6.687, 17.528], [10.161, 9.298, 22.038], [8.27, 4.042, 24.019], [9.156, 9.764, 20.324], [1.175, 0.692, 20.894], [2.516, 5.931, 18.084], [2.427, 7.658, 23.102], [1.422, 9.589, 22.85], [7.696, 0.302, 19.475], [4.47, 5.192, 18.406], [6.453, 5.796, 14.257], [6.179, 8.135, 11.429], [2.013, 3.623, 14.911], [6.268, 8.472, 17.023], [8.707, 5.729, 16.254], [4.711, 0.904, 14.405], [0.082, 2.216, 11.041], [10.179, 4.398, 14.79], [0.0, 1.34, 17.142], [2.32, 0.697, 15.389], [4.3, 3.313, 17.981], [4.768, 6.154, 13.089], [9.311, 4.019, 17.944], [7.167, 10.344, 15.344], [1.962, 7.96, 16.583], [6.3, 3.667, 15.85], [8.468, 9.453, 14.311], [4.94, 1.056, 16.776]]}, "structure_after_r2SCAN": {"cell_angstrom": [10.5, 10.5, 30.0], "elements": "Si O O Si Si Si Si O O Si Si O Si O O O O O O Si O O Si O O O O Si O Si O Si O O O O O O Si O O O Si O Si O Si Si O Si O Si Si O O Si O O O O O O O Si O Si O O O O O O O O O O Hf O O O O O O Hf Hf O Hf Hf Hf Hf O Hf O O Hf Hf Hf O O O O O O Hf Hf O O O O O O O Hf O O Hf O O O O O Hf O Hf O O O O O O O Hf O Hf O Hf Hf O O O Hf O Hf Hf O O Sr Sr Sr O Sr O Sr O O Te O O Sr O Te O", "tags": "111001111100101010001101100110101000101010111000011100101001101101110101111211211211111112111211211121221121112122111221211122121221121121112211111111111111111111", "positions_angstrom": [[4.253, 0.966, 12.863], [2.541, 5.641, 9.807], [5.138, 10.476, 11.931], [3.596, 3.694, 6.416], [5.059, 10.08, 8.236], [9.05, 4.831, 11.558], [2.196, 7.707, 12.272], [2.694, 6.205, 12.684], [2.666, 0.863, 12.631], [3.878, -0.096, 15.688], [6.963, 6.134, 8.004], [6.933, 4.547, 8.294], [9.318, 10.155, 10.929], [4.485, 0.013, 5.026], [3.903, 4.807, 14.391], [4.47, 0.942, 7.54], [5.182, 4.94, 11.726], [0.477, 1.61, 7.683], [4.698, 9.013, 7.088], [1.615, 8.083, 6.875], [8.988, 3.827, 12.818], [10.405, 6.096, 9.083], [4.222, 6.594, 6.369], [0.186, 5.025, 11.325], [8.635, 3.914, 10.239], [10.227, 4.294, 7.026], [6.672, 10.283, 8.403], [4.868, 9.113, 11.153], [4.88, 5.609, 16.704], [5.058, 1.201, 6.023], [10.026, 9.866, 14.989], [3.952, 9.093, 5.625], [10.13, 0.018, 9.512], [4.401, 7.62, 5.088], [2.312, 8.982, 5.666], [0.42, 6.954, 6.803], [1.655, 8.55, 13.518], [8.428, 6.353, 7.301], [2.982, 4.165, 9.236], [5.656, 6.439, 7.112], [0.047, 10.17, 12.008], [4.059, 3.789, 7.964], [4.981, 3.389, 11.258], [3.557, 3.291, 10.449], [7.421, 3.35, 9.292], [4.502, 2.638, 5.572], [7.608, 0.792, 7.504], [0.862, 3.185, 7.5], [8.03, 2.126, 8.375], [7.53, 7.519, 10.767], [4.846, 2.449, 12.534], [0.99, 6.042, 10.294], [9.959, 5.845, 7.542], [2.048, 3.235, 6.4], [8.642, 8.67, 10.736], [10.395, 0.1, 7.937], [6.995, 7.04, 9.32], [1.39, 3.783, 8.927], [3.802, 5.15, 5.768], [4.522, 9.515, 9.617], [8.454, 0.934, 11.221], [8.996, 0.065, 7.075], [8.332, 2.335, 15.027], [5.256, 4.758, 15.414], [0.916, 9.347, 7.676], [9.568, 3.081, 14.27], [6.158, 2.968, 10.23], [3.548, 8.391, 11.674], [6.688, 1.162, 6.188], [1.141, 7.47, 11.034], [2.917, 7.122, 7.284], [8.174, 6.212, 11.554], [4.938, 6.643, 19.193], [0.866, 3.003, 20.417], [0.501, 8.019, 20.432], [6.338, -0.257, 25.096], [1.598, 9.699, 19.553], [2.699, 0.359, 18.428], [8.268, 5.519, 23.456], [0.102, 5.492, 20.079], [6.124, 1.649, 20.192], [9.532, 3.479, 22.715], [3.121, 4.761, 20.278], [6.584, 1.553, 15.933], [7.636, 3.053, 19.393], [8.608, 6.909, 21.204], [4.298, 1.281, 18.912], [6.748, 5.95, 20.133], [-0.292, 1.82, 21.688], [4.866, 5.32, 23.966], [3.084, 7.178, 21.499], [5.188, 1.77, 22.178], [8.021, 9.457, 18.152], [3.179, 8.911, 23.924], [1.856, 6.421, 19.996], [9.833, 5.371, 22.061], [7.205, 7.098, 22.75], [3.256, 9.79, 21.037], [8.151, 7.666, 15.372], [6.026, 4.279, 19.094], [6.25, 4.321, 24.94], [3.987, 8.824, 15.805], [-0.03, 7.02, 23.22], [5.098, 9.362, 23.906], [9.334, 7.953, 18.95], [6.236, 7.881, 21.048], [7.012, 2.186, 23.006], [5.887, 5.584, 22.124], [0.238, 9.384, 18.134], [7.677, 6.763, 18.533], [1.59, 1.982, 22.841], [8.084, 4.437, 20.698], [2.342, 0.054, 22.669], [5.664, 7.39, 24.076], [7.233, 1.618, 17.739], [4.454, 8.316, 20.293], [5.366, 9.787, 19.156], [5.984, -0.225, 22.289], [4.224, 3.606, 22.943], [0.851, 2.471, 17.464], [3.112, 6.051, 24.468], [2.505, 3.516, 21.827], [8.78, 1.503, 20.131], [1.089, 0.023, 13.73], [8.147, 8.777, 23.367], [9.491, 0.311, 22.811], [0.182, 1.962, 13.726], [8.503, 1.906, 25.046], [3.664, 2.018, 20.792], [1.439, 5.145, 22.434], [4.059, 0.797, 23.492], [0.493, 3.928, 18.691], [2.717, 8.005, 18.953], [7.78, 0.435, 23.927], [-0.23, 6.801, 17.624], [9.799, 8.778, 22.186], [7.905, 3.562, 24.141], [8.725, 9.351, 20.559], [0.85, 0.271, 21.013], [2.064, 5.296, 18.048], [2.062, 7.178, 23.224], [1.057, 9.109, 22.972], [7.313, -0.101, 19.765], [4.133, 4.802, 18.508], [6.244, 5.566, 14.397], [6.151, 8.119, 11.415], [2.213, 3.036, 15.791], [6.068, 8.197, 17.16], [8.675, 5.516, 16.474], [4.694, 0.646, 14.387], [0.08, 2.197, 11.25], [10.323, 4.185, 15.126], [-0.85, 0.814, 17.23], [2.328, 0.395, 15.383], [3.867, 2.943, 17.892], [4.633, 6.102, 13.17], [9.057, 3.766, 18.163], [7.234, 10.192, 15.356], [1.702, 7.781, 16.666], [5.649, 3.255, 15.639], [8.386, 9.14, 14.332], [4.829, 0.665, 16.793]]}, "run_times": ["melt and quench of 2 cells with the learned potential PET-MAD, 64 runs (162 atoms): 2,706 to 5,179 s each on 4 vCPUs (AMD EPYC, Intel Xeon).", "r²SCAN relaxation, 128 runs (162 atoms): 121 to 1,333 s each on 16 vCPUs (AMD EPYC, Intel Xeon).", "HSE06 single point, 4 runs (162 atoms): 609 to 1,243 s each on 16 vCPUs (AMD EPYC, Intel Xeon)."]}